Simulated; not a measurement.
{"material": "amorphous Si₈₆Y₁₄ oxynitride with 72% N", "nominal_atomic_percent": {"N": 42.24, "O": 16.43, "Si": 35.55, "Y": 5.79}, "how_its_cells_were_made": "The learned potential PET-MAD-S 1.6 cooled 6 melts of about 103 atoms (starting temperature 3500 to 4200 K) at 77 to 93 K/ps, with its pressure corrected to DFT's, to 45% of their starting temperature, and then to 300 K in a few ps. VASP, in r²SCAN+rVV10 without spin, then relaxed each glass's atoms and volume at 0 K. Springs kept the hot anions from pairing. So fast a quench leaves more disorder than a real glass has, and the composition may really crystallise or unmix.", "cells": 6, "density": {"method": "The volume that VASP's r²SCAN+rVV10 gave after the learned potential's quench.", "known_error": "It was 4% from the measured density (root mean square) in 45 oxide glasses and dense films.", "g_per_cm3": 3.32}, "thermal_conductivity": {"method": "Calculated by the harmonic theory of Allen and Feldman, in r²SCAN+rVV10 without spin, by our plane-wave PAW DFT code. That relaxed each cell's atoms again at its volume, to 0.003 eV/Å, and found its force constants by perturbation theory, at 500 eV and Γ. They were interpolated to 4×4×4 wavevectors, with the long-ranged forces of the Born charges. A mode's diffusivity sums its couplings to the others by the heat flux, and we gave that sum's delta function a Gaussian's standard deviation of 1.6 to 1.7 meV, which is four spacings of the lower half of the modes. The modes have Bose–Einstein statistics, and the structure is frozen at every temperature. Anharmonicity, the long free paths of sound waves, any electrons' heat and a film's interfaces are left out.", "known_error": "It usually reads low, and it failed its check on films. For about 55 bulk oxide glasses at room temperature, it gave a median 0.8 of the measured value, and 0.65 to 1.1 for eight in ten. About a quarter of those were measured as diffusivities, which we multiplied by our own heat capacities. For 19 oxide and nitride films the median was 0.8 too, but that range was 0.5 to 1.6, and it predicted the changes between one laboratory's films no better than assuming none. In–Zn and In–Ga–Zn oxides read 0.45 to 0.75, and no oxide of Hf or Zr could be checked. Other temperatures are nearly unchecked, and the cold values can be much lower still, as Si₃N₄'s was at 100 K.", "numerical_tests": "In tests on three to fourteen oxide cells each, other k-points, a higher cutoff or HSE06 moved the value at 300 K by under 2%. Twice the atoms moved Al₂O₃'s by 2%, and SiO₂'s by −1 ± 8%. VASP's force constants, with our own sum, agreed within 3% in two cells.", "cautions": ["Some of these results are doubtful; see the notes after them."], "at_300_k_w_per_m_k": 1.09, "its_standard_error_over_the_cells": 0.02, "by_cell_at_300_k_w_per_m_k": {"1": 1.05, "2": 1.09, "3": 1.16, "4": 1.04, "5": 1.04, "6": 1.15}, "thermal_diffusivity_at_300_k_mm2_per_s": 0.53, "by_temperature_w_per_m_k": {"100 K": 0.415, "150 K": 0.655, "200 K": 0.841, "250 K": 0.981, "300 K": 1.09, "400 K": 1.23, "500 K": 1.32, "600 K": 1.37}, "notes_on_the_results": {"cautions": ["In cell 3, halving or doubling the Gaussian changes the value at 100 K by 10%."]}}, "minimum_thermal_conductivity": {"method": "Cahill and Pohl's formula, for comparison, with the speeds of sound from Voigt's averages of VASP's r²SCAN+rVV10 elastic constants. For those a learned potential proposed how the ions follow a strain.", "known_error": "For about 75 oxides and nitrides, the value at 300 K was a median 1.0 times the measured one, and 0.7 to 1.6 for eight in ten. Such cells' Young's moduli average about a fifth under the measured ones, so the speeds are probably a tenth low.", "longitudinal_and_transverse_speeds_km_per_s": [8.34, 4.73], "at_300_k_w_per_m_k": 1.4, "at_high_temperature_w_per_m_k": 1.9}, "thermodynamics": {"method": "Our harmonic sums over the same r²SCAN+rVV10 modes of our DFT code, at constant volume.", "known_error": "They weren't checked against measurements. They leave out anharmonicity, expansion, the glass transition and the configurational entropy.", "heat_capacity_j_per_g_k": {"100 K": 0.179, "150 K": 0.311, "200 K": 0.429, "250 K": 0.532, "300 K": 0.617, "400 K": 0.745, "500 K": 0.829, "600 K": 0.885}, "vibrational_entropy_at_300_k_j_per_k_and_mole_of_atoms": 12.1, "zero_point_energy_mev_per_atom": 104.0}, "vibrations": {"method": "Our sums over the same harmonic r²SCAN+rVV10 modes and Allen–Feldman diffusivities of our DFT code, with the cells pooled. A participation ratio is 1 where all atoms share a mode's energy equally.", "known_error": "They weren't checked against measurements. In four cells of various glasses, VASP's wavenumbers agreed within about 5 cm⁻¹ (root mean square). So small a cell describes the lowest band poorly, and overstates a localised mode's participation ratio.", "columns": ["per cent of the modes", "their mean diffusivity in mm²/s", "per cent of the conductivity at 300 K", "their mean participation ratio at Γ", "per cent of the infrared intensity at Γ, by the Born charges of every cell"], "by_wavenumber_per_cm": {"0 to 100": [2.6, 1.081, 9.0, 0.08, 0.4], "100 to 200": [10.1, 0.668, 20.7, 0.28, 1.5], "200 to 300": [11.9, 0.631, 21.5, 0.46, 2.0], "300 to 400": [13.0, 0.592, 19.7, 0.48, 3.9], "400 to 500": [12.0, 0.491, 13.1, 0.46, 7.5], "500 to 600": [8.6, 0.392, 6.3, 0.41, 6.2], "600 to 700": [7.8, 0.302, 3.6, 0.34, 6.3], "700 to 800": [8.2, 0.216, 2.1, 0.27, 15.7], "800 to 900": [8.2, 0.218, 1.7, 0.24, 20.8], "900 to 1000": [7.4, 0.239, 1.3, 0.19, 18.5], "1000 to 1100": [5.9, 0.237, 0.8, 0.16, 10.6], "1100 to 1200": [3.5, 0.194, 0.3, 0.07, 5.3], "1200 to 1300": [0.8, 0.063, 0.0, 0.03, 1.2], "1300 to 1400": [0.1, 0.03, 0.0, 0.02, 0.1]}}, "dielectric_response": {"method": "Perturbation theory in r²SCAN+rVV10 by our DFT code, on a shifted 2×2×2 mesh, with the ions' part from the harmonic modes at Γ. One soft mode can dominate that part in a cell, so these are medians over every cell.", "known_error": "These weren't themselves checked against measurements. In 356 oxide cells both constants were a median 2% above those of a method in VASP, whose static constant erred by about 25% against measured oxides. That one was 1.6 to 1.8 times too high for five of nine films with much La or Zr, and only 0.4 to 0.6 of the four highest measured constants, those of Nb₂O₅, SrTa₂O₆, LaLuO₃ and a bismuth borate.", "electronic_dielectric_constant": 3.84, "static_dielectric_constant": 9.63, "mean_born_charges_e": {"N": -2.42, "O": -2.08, "Si": 3.23, "Y": 3.7}}, "run_times": ["r²SCAN+rVV10 relaxation, perturbation theory with a field and Allen–Feldman sums in our DFT code, 6 runs (99 to 104 atoms): 346 to 458 s each on 16 vCPUs (AMD EPYC)."]}